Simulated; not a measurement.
{"film": "amorphous In–Zn oxide (In:Zn = 1:5)", "defect": "an oxygen vacancy", "method": "Plane-wave PAW DFT in VASP 6.6.1, with the potentials In_d, Ga_d_GW, Zn, O and H, at 450 eV, in a periodic amorphous cell of about 72 metal atoms, made self-consistent at the one k-point (¼, ¼, ¼). Each run begins with a rough one in PBEsol, which in a charged cell gives a BRMIX warning, as it starts from neutral atoms. Every run is a single point at a structure that r²SCAN relaxed in our DFT code, in a cell that a learned potential had quenched. A defect's structure is a minimum from a search about one site. It needn't be the lowest there, nor its charge the stable one. The cell has one defect for about 100 O, and a uniform background cancels any charge. Its O are matched to the perfect film's by the least movement, which also names any vacant site, and a distance from the defect is from the nearest of that site and its H. r²SCAN and LAK are meta-GGAs, and HSE06 is a screened hybrid. A shift is a core electron's binding energy, as XPS sees it, less its element's mean in the perfect cell. An initial-state shift has no hole, and is that of the depth of r²SCAN's 1s level, for the metals too. A shift with the hole comes from the cost in total energy of taking an electron from one atom's O 1s, In 3d, Ga 2p or Zn 2p shell and out of the cell, while the valence electrons relax, without spin, and the atoms and the other core electrons are held. That cost less the 1s level's depth is set against its mean over eight O, or two atoms of that metal, drawn at random from the perfect cell, and the difference is added to the initial-state shift. A defect's cell is aligned with the perfect one on the levels of the half of the atoms that lie furthest from the defect. The atoms described are any hydroxyl's O, the nearest metal to any H on metal and, where electrons are trapped, the nearby metal or pair of metals whose spheres gain most s electrons in r²SCAN. Beside an H, those must also match the metals that hold the electrons in our DFT code. If that leaves no O or no metal, the most changed one is added, which is that within 4 Å whose 1s level the defect moves most, up or down. In, Ga and Zn count as bonded to O within 2.65, 2.35 and 2.5 Å, and to H within 2.45, 2.2 and 2.25, and H to O within 1.3.", "film's_making": "The film is modelled by 6 cubic, periodic and stoichiometric cells of 150 atoms, with no surface and no hydrogen of their own. A learned potential cooled each from a melt, at 30 K/ps from 1,900 to 700 K, at no pressure. Most compositions were cooled more slowly, but those like this one then tend to crystallise. 2 more of this film's cells were dropped for beginning to crystallise. r²SCAN relaxed the cells to zero pressure, though a cube keeps a shear stress of about 1 GPa, and aged them: it put a vacancy (neutral, and +2) or a proton at each O, or a hydride beside each metal atom, relaxed, undid that and relaxed again, and kept any form that was over 0.04 eV lower with no O–O or metal–metal bond. A wider search can still find lower ones. A sputtered or ALD film isn't made so, and its structure may differ.", "known_errors": "An initial-state shift can have the wrong sign beside a defect: in our first 450 or so defects, r²SCAN's hole added 0.4 to 1.0 eV at a hydroxyl, and took 0.3 to 1.0 eV from a metal with trapped electrons, 0.2 ± 0.1 from a hydride's metal and 0.1 ± 0.2 from an O beside a vacancy. Beside a charged defect that was alone, with no free carriers, the shifts would be roughly 0.2 eV higher for each positive charge and lower for each negative one, which can be 100% of them, and that isn't added. The few drawn atoms leave the zero of the shifts with a hole unsure by about 0.04 eV, or 8% of a shift of 0.5 eV. In five defects' cells, a cutoff of 600 eV or four k-points moved r²SCAN's shifts by at most 0.01 eV, or 2% of their mean size. Between gases, such shifts were within about 5% of those of PySCF with all electrons, though each metal had only two or three gases. No larger cell was tried, and no second code has repeated a film.", "lab_check": "Against hydroxyls' measured O 1s shifts in eight crystalline hydroxides and oxyhydroxides, r²SCAN's were 14% (0.16 eV) off on average, mostly too small, which passes our bar of 25%. LAK's and HSE06's were 12% off. In amorphous InGaZnO₄, ZnGa₂O₄ and ZnAl₂O₄, seven separations of O 1s from a metal's line, less the same in that metal's own oxide, were 92% (0.23 eV) off in r²SCAN, which misses that bar, though the sources themselves scatter by 0.1 to 0.3 eV. The shifts of metal–metal bonds in GaSe and InSe had the right sign and were 33% too small, but are too few for a test. No shift at a vacancy or a hydride was checked.", "series": "XPS shifts: oxygen vacancies in amorphous In–Zn oxide (In:Zn = 1:5)", "cell": {"name": "cell 5, site 81", "atoms_with_no_defect": "In12 Zn60 O78", "side_Å": 12.18, "film's_density_g/cm³": 5.92}, "charge": "0", "metals_about_the_vacant_site_in_the_perfect_film": "Zn4", "atoms_within_4_Å_of_the_defect_or_described_below,_by_their_numbers_in_this_cell,_xyz_in_Å": "the vacant site: 0.00 0.00 0.00; Zn 12: -0.39 -1.59 -0.35; Zn 63: 0.99 1.05 -1.08; Zn 21: -0.21 0.15 1.91; Zn 35: -1.89 0.80 -0.35; O 136: -2.20 0.16 1.63; O 99: 0.66 1.91 1.90; O 81: -1.80 -0.11 -2.16; O 106: -0.05 -2.45 1.46; O 120: 0.13 -2.14 -2.21; O 132: 2.71 0.25 -1.58; Zn 64: 0.01 3.15 0.54; Zn 53: 2.03 -1.62 -1.87; O 83: -1.73 2.76 -0.27; Zn 18: 1.87 -2.17 1.56; Zn 26: -0.09 -0.48 -3.29; O 137: -2.26 -2.47 -0.33; O 117: 0.49 1.50 -2.99; O 115: 1.34 3.04 -0.87; Zn 58: 2.53 1.28 2.01; Zn 51: -2.62 -1.88 1.52; O 76: 3.02 -0.65 1.88; O 102: 2.40 -2.71 -0.27; O 125: 0.52 -0.66 3.59; Zn 45: 3.82 -0.18 0.02; Zn 65: -2.79 -1.77 -2.08", "about_this_form": ["In r²SCAN this form's highest filled level lies over the conduction edge or within 0.3 eV of it, so in a larger cell the band may take its electrons."], "atoms": [{"line": "O 1s of atom 136", "is": "the most changed O within 4 Å", "neighbours_(and_how_many_O_each_metal_has)": "Zn at 2.02 Å (3 O), Zn at 2.05 Å (4 O), Zn at 2.08 Å (4 O), Zn at 2.11 Å (4 O), Zn at 2.17 Å (4 O)", "from_the_defect_Å": 2.75, "in_the_perfect_film": "Zn at 2.02 Å (4 O), Zn at 2.06 Å (4 O), Zn at 2.07 Å (4 O), Zn at 2.11 Å (4 O), Zn at 2.16 Å (5 O)", "moved_from_there_Å": 0.07, "initial-state_shift_in_r²SCAN_eV": 0.45, "of_which_the_change_from_the_perfect_film_eV": 0.29, "shift_with_the_hole_eV": {"r²SCAN": 0.15, "LAK": 0.12, "HSE06": 0.13}}, {"line": "Zn 2p of atom 12", "is": "a metal with a share of the trapped electrons", "neighbours": "O at 2.00, 2.04 and 2.07 Å; nearest metal Zn at 2.82 Å", "from_the_defect_Å": 1.68, "in_the_perfect_film": "O at 1.98, 1.99, 2.00 and 2.03 Å; nearest metal Zn at 2.87 Å", "moved_from_there_Å": 0.33, "s_electrons_gained_in_r²SCAN": 0.04, "initial-state_shift_in_r²SCAN_eV": 0.83, "of_which_the_change_from_the_perfect_film_eV": 0.89, "shift_with_the_hole_eV": {"r²SCAN": 0.15, "LAK": 0.13, "HSE06": 0.07}}], "other_atoms_within_4_Å": {"columns": "the atom (and its neighbours), its distance from the defect in Å, its initial-state shift in r²SCAN, and the change in that from the perfect film, in eV", "rows": ["Zn 63 (3 O, was 4 O) 1.80 0.56 0.74", "Zn 21 (3 O, was 4 O) 1.93 0.74 0.66", "Zn 35 (4 O, was 5 O) 2.08 0.46 0.72", "O 99 (Zn4) 2.77 0.10 0.19", "O 81 (Zn4) 2.82 0.32 0.16", "O 106 (InZn3) 2.85 0.20 0.14", "O 120 (Zn4) 3.08 0.15 0.07", "O 132 (Zn4) 3.15 -0.12 0.06", "Zn 64 (4 O) 3.19 -0.01 0.06", "Zn 53 (4 O) 3.21 0.07 0.00", "O 83 (Zn4) 3.27 0.06 0.09", "Zn 18 (4 O) 3.27 0.28 0.05", "Zn 26 (4 O) 3.33 0.53 0.04", "O 137 (Zn4) 3.36 0.06 -0.04", "O 117 (Zn4) 3.38 -0.33 0.03", "O 115 (Zn4) 3.43 -0.17 -0.01", "Zn 58 (4 O) 3.48 -0.14 0.02", "Zn 51 (4 O) 3.57 -0.07 0.06", "O 76 (Zn4) 3.61 0.00 0.01", "O 102 (Zn4) 3.63 -0.03 -0.04", "O 125 (InZn3) 3.68 0.07 -0.01", "Zn 45 (4 O) 3.82 0.08 0.00", "Zn 65 (4 O) 3.90 -0.02 0.01"]}, "initial-state_shifts_in_r²SCAN_of_the_cell's_77_O": {"mean_change_from_the_perfect_film_of_the_13_within_4_Å_eV": 0.07, "greatest_eV": {"here": 0.89, "at_the_same_sites_in_the_perfect_film": 0.9}, "number_over_+0.8_eV": {"here": 1, "at_the_same_sites_in_the_perfect_film": 1}}, "mean_seconds_for_one_hole_on_16_vCPUs,_with_the_last_two_starting_from_r²SCAN's_orbitals": {"the start in PBEsol": 192, "r²SCAN": 296, "LAK": 340, "HSE06": 2250}, "run_times": ["r²SCAN ground state, with core levels and field gradients, in VASP, 2 runs (149 to 150 atoms): 380 to 526 s each on 16 vCPUs (AMD EPYC, Intel Xeon).", "single points with a core hole in r²SCAN, then LAK, then HSE06, in VASP, 2 runs (149 atoms): 2,640 to 3,522 s each on 16 vCPUs (AMD EPYC).", "LAK ground state, with core levels and field gradients, in VASP (149 atoms): 473 s on 16 vCPUs (Intel Xeon).", "HSE06 ground state, with core levels and field gradients, in VASP (149 atoms): 1,742 s on 16 vCPUs (Intel Xeon)."]}